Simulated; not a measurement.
{"film": "amorphous In–Ga–Zn oxide (In:Ga:Zn = 4:2:3)", "defect": "an oxygen vacancy", "series": "Oxygen vacancies in amorphous In–Ga–Zn oxide (In:Ga:Zn = 4:2:3), from site to site", "method": "Plane-wave PAW DFT in our DFT code, at the one k-point (¼, ¼, ¼) and at the film's own fixed lattice. r²SCAN found the structures, with the middle of a smooth cutoff at 330 eV in the searches and then at 540 eV. HSE06, DD-PBE0 and HISS are single points at those structures, at 510 eV. DD-PBE0 has 1/ε∞ = 0.267 of exact exchange, by the film's calculated ε∞, and HISS is a double range-separated hybrid. An even number of electrons was relaxed without spin, and then tested for a lower magnetic state in r²SCAN, but in the hybrids only at saddles with a narrow gap. \"HSE06, relaxed\" is no single point, but has each structure converged again in HSE06. At each charge DFT relaxed starting structures about the site, and for a full shell that stayed there a learned potential proposed more. The lowest form at the site was taken, which needn't be the lowest in the cell. Where hops were searched, it then settled, step by step, into any lower minimum that it reaches with its electrons kept, either over less than 0.2 eV or, if that minimum is no hop away, by a way no higher than its lowest hop. Values are for the settled form unless they say otherwise. A vacancy lies at that O site of the perfect film which is left over when all O are matched to those by the least movement, so it can move while trapped electrons stay on some of the same metals. An ionised one often settles at another site, and its main level then includes that move. Annealing, which wasn't done, would let an ionised one find lower sites and the glass close up further about it, and so raise its levels. A formation energy has the Fermi level at the conduction edge, counts O from ½O₂ and H from ½H₂ at rest, and has Kumagai and Oba's correction for a charge's images. A level (q/q′) is the Fermi level at which those charges tie. Levels are counted from the same method's conduction edge in the perfect cell, with its atoms at rest, so a negative one is in the gap and a positive one in the band. That edge is at Γ, from a 2×2×2 mesh. Electrons that spread over more than a quarter of the atoms are the band's, and give no value. Atoms' shares and charges, lengths and harmonic wavenumbers are r²SCAN's. A free energy adds the ideal gas and three modes for each atom that comes or goes, and no other change in the film's vibrations or edges. To see whether the glass itself had relaxed, each full shell's form was undone, with any missing O put back in the best of up to 25 holes. A form one hop away wasn't, and may include such a gain. It's the end of one of the lowest few hops, and others may end lower. In, Ga and Zn count as bonded to O within 2.65, 2.35 and 2.5 Å, and to H within 2.45, 2.2 and 2.25. A bond to O is broken or made if it passes that by 0.15 Å on both sides. Coordinates are in Å from the O, the vacant site, the H or the middle of two H.", "film's_making": "The film is modelled by 6 cubic, periodic and stoichiometric cells of 168 atoms, with no surface and no hydrogen of their own. A learned potential cooled each from a melt, at 10 K/ps from 1,900 to 700 K, at no pressure. 2 more of this film's cells were dropped for beginning to crystallise. r²SCAN relaxed the cells to zero pressure, though a cube keeps a shear stress of about 1 GPa, and aged them: it put a vacancy (neutral, and +2) or a proton at each O, or a hydride beside each metal atom, relaxed, undid that and relaxed again, and kept any form that was over 0.04 eV lower with no O–O or metal–metal bond. A wider search can still find lower ones. A sputtered or ALD film isn't made so, and its structure may differ.", "known_errors": "At 34 sites r²SCAN's search was repeated with twice the effort and another seed. Of their 60 forms, 49 kept their energy within 0.05 eV. Seven came out lower, by up to 0.4 eV (about 30% of r²SCAN's gap), and four higher, by up to 0.75. Forms in five compositions were relaxed again in cells eight times as large, in r²SCAN at the lower cutoff and with no new search. Some bare vacancies then gave their electrons to the band, and fell by 0.4 to 1.5 eV (30% of r²SCAN's gap or more), so the small cell can hold forms that a film wouldn't. They were all three neutral ones whose filled level lay within 0.3 eV of the conduction edge, three of 13 from there to 0.7, and seven of nine at +1 within 0.6, but none of 13 deeper forms. With electrons kept at the defect, 39 levels moved by 0.05 eV (root mean square; 4% of that gap), and 81 formation energies by 0.06, but 20 others, in which more than five atoms move over 0.5 Å, by 0.18 (15%). At the same structures, 16 r²SCAN levels differed in VASP by 0.04 eV, and 40 formation energies by 0.07 (root mean squares; 3 and 5% of the gap). From each method's conduction edge, 29 levels lay on average 0.57 eV higher in r²SCAN than in the RPA with G₀W₀'s edge, and 0.40 higher in HSE06 (19 and 14% of G₀W₀'s gap). DD-PBE0's and HISS's differed from the RPA's by 2 and 5% of it (root mean squares), though their gaps are 17% wider. Where the ionised vacancy barely stays at its site, how far it settles depends on the search. ", "lab_check": "We found no measured thermodynamic level or formation energy of this defect in an amorphous film, so those and their trends with composition are unchecked. In crystalline ZnO, each method makes the vacancy deep, with no stable +1 charge, as is observed. Its filled level's depth there was 32% (1.0 eV) less than its absorption peak's energy in HSE06, which misses our bar of 0.8 eV, and 9 to 11% less in DD-PBE0 and HISS. With no bar set, 53 neutral vacancies' filled levels in amorphous InGaZnO₄ were compared with the mean optical depths of states in two sorts of transistor, which were put down to vacancies only by comparison with DFT. On average HSE06's were 17 and 31% too shallow, DD-PBE0's 36 and 13% too deep, and HISS's within 15%. HSE06's gap of amorphous InGaZnO₄ is 21% under measured ones, and DD-PBE0's and HISS's are 8 to 9% over.", "cell": {"atoms": "In32 Ga16 Zn24 O96", "side_Å": 12.96, "film's_density_g/cm³": 6.04}, "site": "cell 4, site 166 (In2GaZn), an O that was chosen at random, apart from its cell's others", "that_O_in_the_perfect_film": {"its_metals_(and_how_many_O_each_has)": "Ga at 1.92 Å (4 O), Zn at 1.96 Å (5 O), In at 2.15 Å (5 O), In at 2.30 Å (6 O)", "Bader_charge_e": -1.31, "electron's_potential_energy_over_the_mean_at_O_eV": -0.04, "atoms_within_3.5_Å_xyz": "O 0.00 0.00 0.00; Ga -0.80 -1.11 -1.35; Zn 1.58 -0.72 0.91; In -1.93 0.67 0.67; In 0.85 2.08 -0.48; O -2.26 0.01 -1.29; O 2.60 0.97 0.02; O -1.36 2.57 -0.23; O 0.71 -0.57 2.80; O 1.32 -2.76 0.36; O 0.28 -1.45 -2.72; O -1.42 -2.69 -0.56; O 1.01 2.41 1.71; O 0.08 1.90 -2.54; O -1.88 1.41 2.56; Zn -0.39 -3.31 1.05"}, "cell's_gap_eV": {"r²SCAN": 1.03, "HSE06": 2.09, "DD-PBE0": 2.94, "HISS": 3.02, "HSE06, relaxed": 2.14}, "calculated_static_permittivity_in_the_correction": 13.1, "charges": [{"charge": "+2", "starting_structures": "28, of which 3 went to another place or bonding", "film's_change": {"furthest_move": "O by 1.93 Å", "move_over_0.5_Å": "7 O, 3 Zn, 2 Ga and 1 In", "bonds_broken": "5 In–O, 2 Ga–O and 4 Zn–O", "bonds_made": "2 In–O, 4 Ga–O and 5 Zn–O"}, "atoms_within_3.5_Å_xyz": "Zn 1.51 -0.92 -0.36; O 2.16 0.80 -0.20; O 0.44 -1.05 -2.09; O -2.20 0.15 -1.19; Ga -1.31 -1.34 -1.69; In 0.84 2.37 -0.48; In -2.38 1.01 0.73; O -1.27 2.61 -0.23; O 1.26 -2.72 0.19; O 1.14 2.44 1.69; O -1.51 -2.76 -0.55; O 0.09 2.01 -2.52; O -1.60 0.94 2.76; O -0.56 -2.01 2.60; O -3.03 -0.94 1.47", "formation_energy_eV": {"r²SCAN": 2.17, "HSE06": 2.3, "DD-PBE0": 3.08, "HISS": 3.41}, "of_which_the_images'_correction_in_r²SCAN_eV": 0.31, "a_lower_form_one_hop_away": {"hop": "the vacancy moves", "barrier_in_r²SCAN_eV": 1.48, "formation_energy_eV": {"r²SCAN": 2.0, "HSE06": 2.09, "DD-PBE0": 2.85, "HISS": 2.99, "HSE06, relaxed": 2.13}}}, {"charge": "+1", "starting_structures": "3, of which 3 gave electrons to the conduction band", "no_form": "r²SCAN found none here, and the hybrids weren't tried."}, {"charge": "0", "starting_structures": "35, of which 11 gave electrons to the conduction band", "trapped_electrons": {"of_the_highest_filled_level": "In with 4 O has 20% (and gains 0.61 e), Zn with 4 O has 7% (and gains 0.17 e)", "closest_of_those_metals": "In–Zn at 3.16 Å, against 3.78 in the perfect film"}, "film's_change": {"furthest_move": "Ga by 0.73 Å", "move_over_0.5_Å": "1 Ga and 1 In", "bonds_made": "1 Ga–O"}, "atoms_within_3.5_Å_xyz": "In -1.45 0.41 0.72; Zn 1.51 -0.69 0.87; In 0.88 2.28 -0.47; O -2.14 0.12 -1.33; O 2.45 0.92 0.01; Ga -1.27 -1.37 -1.84; O 0.57 -0.54 2.68; O -1.30 2.57 -0.25; O 0.36 -1.39 -2.57; O 1.27 -2.66 0.37; O 0.14 1.92 -2.53; O -1.50 -2.75 -0.60; O 1.05 2.49 1.74; O -1.90 1.43 2.49; Zn -0.42 -3.28 1.03", "trapped_electrons'_Kohn–Sham_level_eV": {"r²SCAN": 0.07, "HSE06": -0.24, "DD-PBE0": -0.91, "HISS": -0.43, "HSE06, relaxed": -0.71}, "formation_energy_eV": {"r²SCAN": 3.68, "HSE06": 3.54, "DD-PBE0": 3.63, "HISS": 4.16, "HSE06, relaxed": 3.47}}], "level_(+2/0)_from_the_conduction_edge_eV": {"r²SCAN": 0.75, "HSE06": 0.62, "DD-PBE0": 0.28, "HISS": 0.38}, "that_level_with_the_lower_forms_one_hop_away_eV": {"r²SCAN": 0.84, "HSE06": 0.72, "DD-PBE0": 0.39, "HISS": 0.58, "HSE06, relaxed": 0.67}, "stable_charge_at_the_conduction_edge,_before_any_hop": {"r²SCAN": "+2", "HSE06": "+2", "DD-PBE0": "+2", "HISS": "+2"}, "those_methods_agree_on_it": true, "notes": ["At charge +2, relaxing in HSE06 led to another structure, with a move of 1.1 Å, so that has no value.", "At charge 0, in r²SCAN and HSE06, the highest filled level lies over the conduction edge or within 0.3 eV of it, so in a larger cell the band may take its electrons.", "At charge 0, r²SCAN's search found a way under 0.2 eV high on which it gives electrons to the conduction band."], "note_on_the_runs": "A run of rough relaxations has up to four, with the time of all and the steps of the longest.", "run_times": ["rough r²SCAN relaxations of a search, in our DFT code, 28 runs (167 to 168 atoms): 78 to 640 s each on 8 vCPUs (AMD EPYC).", "relaxations with a learned potential, and not DFT, 2 runs (167 atoms): 6 s each on one shared H100.", "r²SCAN relaxation and single point, in our DFT code, 3 runs (167 to 168 atoms): 180 to 410 s each on 8 vCPUs (AMD EPYC).", "single points in HSE06, DD-PBE0, HISS, with the search for lower states, in our DFT code, 3 runs (167 to 168 atoms): 37 to 51 s each on one H200.", "HSE06 relaxation and single point, in our DFT code, 3 runs (167 to 168 atoms): 28 to 37 s each on one H200.", "rough r²SCAN relaxations of a search, in our DFT code (167 atoms): 1,008 s on 4 vCPUs (Intel Xeon).", "the molecule O₂ in each method, in our DFT code (2 atoms): 291 s on 8 vCPUs (AMD EPYC).", "r²SCAN force constants by finite differences, in our DFT code (168 atoms): 211 s on 8 vCPUs (AMD EPYC).", "r²SCAN relaxation and single point, in our DFT code (168 atoms): 13 s on one H200.", "single points in r²SCAN, HSE06, DD-PBE0, HISS, with the search for lower states, in our DFT code (168 atoms): 120 s on one H200.", "single points in HSE06, with the search for lower states, in our DFT code (168 atoms): 39 s on one H200."]}